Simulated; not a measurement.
{"formula": "In5S5Br", "space_group": "Pmn2_1", "property": "Seebeck coefficient against doping and temperature", "of": {"carriers": "electrons"}, "method": {"name": "Boltzmann equation at a constant relaxation time, on HSE06's bands with spin–orbit coupling, as our own script fitted them to its levels and r²SCAN's", "program": "The DFT code and BoltzTraP2 26.3.1", "known_error": "In our only tests with gaps over 1 eV in r²SCAN, on three oxides and TiCoSb, whose gaps reach 2.2 eV, it fell short of all 14 measured coefficients, typically by a third. Our checks add no k-points between the lines that a note describes, so a value can occasionally be off by several times what they show, above all where many bands cross near an edge, as in a supercell."}, "notes": ["Each mass is that of one parabolic band with as many electrons and the same conductivity or Seebeck coefficient.", "The values without an axis are for grains of all orientations side by side.", "While one sign of carrier conducts, the coefficient depends on how the relaxation time changes with energy, and not on its length. The second set of values has scattering in proportion to the density of states, which in doped crystals missed measurements by more, nearly always falling short, and sometimes had the wrong sign.", "The highest power factor is sought among the dopings of 10¹⁷ to 10²¹ per cm³ that give the coefficient the carriers' own sign, and leave the Fermi level within 0.5 eV of the gap.", "Doping only moves the Fermi level in the static crystal's bands, which is crude at 10²¹ per cm³. Phonon drag and polarons are left out, and whether the crystal can be so doped or so heated isn't calculated.", "The remaining notes are on the crystal's structure and ground state.", "The gap in r²SCAN is typically 20 to 30% too narrow, by our tests."], "values": {"net_doping_per_cm3": [1e+18, 1e+19, 1e+20, 1e+21], "seebeck_coefficient_microvolt_per_K": {"300 K": [-517, -322, -142, -17], "600 K": [-596, -398, -204, -47], "900 K": [-639, -441, -245, -78]}, "seebeck_coefficient_with_scattering_by_density_of_states_microvolt_per_K": {"300 K": [-448, -258, -105, -5], "600 K": [-553, -356, -171, -11], "900 K": [-600, -402, -208, -28]}, "seebeck_coefficient_by_axis_microvolt_per_K": {"a": {"300 K": [-522, -326, -147, -22], "600 K": [-606, -408, -215, -49], "900 K": [-648, -450, -254, -76]}, "b": {"300 K": [-512, -317, -142, -19], "600 K": [-592, -394, -200, -47], "900 K": [-633, -435, -239, -79]}, "c": {"300 K": [-513, -317, -131, 6], "600 K": [-580, -382, -186, -41], "900 K": [-621, -423, -226, -81]}}, "conductivity_over_relaxation_time_1e18_per_ohm_m_s": {"300 K": [0.056, 0.56, 5.2, 31], "600 K": [0.048, 0.48, 4.6, 30], "900 K": [0.042, 0.42, 4.0, 28]}, "conductivity_over_relaxation_time_by_axis_1e18_per_ohm_m_s": {"a": {"300 K": [0.086, 0.86, 8.2, 62], "600 K": [0.079, 0.78, 7.6, 58], "900 K": [0.071, 0.71, 6.9, 53]}, "b": {"300 K": [0.035, 0.34, 3.1, 15], "600 K": [0.029, 0.29, 2.7, 16], "900 K": [0.024, 0.24, 2.3, 15]}, "c": {"300 K": [0.047, 0.47, 4.3, 14], "600 K": [0.037, 0.37, 3.4, 15], "900 K": [0.03, 0.3, 2.8, 16]}}, "undoped_seebeck_coefficient_microvolt_per_K": {"900 K": -197}, "undoped_seebeck_coefficient_with_scattering_by_density_of_states_microvolt_per_K": {"900 K": -59}, "undoped_seebeck_coefficient_by_axis_microvolt_per_K": {"a": {"900 K": -363}, "b": {"900 K": -624}, "c": {"900 K": 230}}, "undoped_conductivity_over_relaxation_time_1e18_per_ohm_m_s": {"900 K": 0.00015}, "undoped_conductivity_over_relaxation_time_by_axis_1e18_per_ohm_m_s": {"a": {"900 K": 0.00023}, "b": {"900 K": 6.9e-05}, "c": {"900 K": 0.00016}}, "undoped_carriers_of_each_sign_per_cm3": {"900 K": 2100000000000000.0}, "fermi_level_above_the_conduction_band_bottom_eV": {"300 K": [-0.09, -0.02, 0.06, 0.29], "600 K": [-0.23, -0.11, 0.02, 0.28], "900 K": [-0.4, -0.22, -0.03, 0.26]}, "conductivity_mass_in_electron_masses": {"300 K": [0.5, 0.51, 0.54, 0.92], "600 K": [0.58, 0.59, 0.61, 0.95], "900 K": [0.67, 0.68, 0.7, 1.0]}, "seebeck_mass_in_electron_masses": {"300 K": [1.2, 1.2, 1.2, 0.58], "600 K": [1.1, 1.1, 1.1, 0.79], "900 K": [1.0, 1.0, 1.0, 0.9]}, "highest_power_factor_over_relaxation_time_1e10_W_per_m_K2_s": {"300 K": 11, "600 K": 20, "900 K": 27}, "doping_at_that_power_factor_per_cm3": {"300 K": 9e+19, "600 K": 1e+20, "900 K": 2e+20}, "seebeck_coefficient_at_that_power_factor_microvolt_per_K": {"300 K": -152, "600 K": -173, "900 K": -175}, "gap_of_these_bands_eV": 1.74}, "structure": {"cell": {"a": 3.954, "b": 9.14, "c": 15.134}, "sites": [["In", "2a", 0, 0.0232, 0], ["In", "2a", 0, 0.3165, 0.0474], ["In", "2a", 0, 0.3822, 0.646], ["In", "2a", 0, 0.6324, 0.8492], ["In", "2a", 0, 0.8969, 0.271], ["S", "2a", 0, 0.0638, 0.4078], ["S", "2a", 0, 0.27, 0.807], ["S", "2a", 0, 0.4434, 0.1973], ["S", "2a", 0, 0.5267, 0.4968], ["S", "2a", 0, 0.8037, 0.1067], ["Br", "2a", 0, 0.8998, 0.7054]], "relaxed_in": "r²SCAN", "starting_structure": "a measured one from the Crystallography Open Database"}, "ground_state": {"method": "r²SCAN", "program": "dft", "energy_above_hull_meV_per_atom": 6, "magnetic_order": "none"}, "notes_on_the_results": {"notes": ["The bands are r²SCAN's, corrected by a fit to HSE06's own levels at 36 k-points. Near the edges the fit misses a point that is left out of it by about 6 meV, on average.", "The bands have a gap of 1.74 eV, against a gap of 1.36 eV in r²SCAN with spin–orbit coupling.", "The sums count the calculated bands' states within 1.2 eV of the band edges, with BoltzTraP2's limit on the Fermi function's argument (fd._FD_XMAX) set to 60. For the second set, our script finds the mean squared velocity at each energy in bins of 0.005 meV, on up to eight randomly shifted k-meshes.", "BoltzTraP2 interpolated the bands from 590 k-points that symmetry leaves distinct, and misses further points near the edges by about 1 meV. The crystal's lattice planes lie up to 15.1 Å apart, so each k-point near a band edge was put on a line of 16 across the zone, at right angles to those planes. As a check, the sums were repeated with lines of half as many, and with a Fourier series that is smoother from one line to the next, each time with other random shifts. That changes the given tables of Seebeck coefficients and conductivities by 4% or less, with a coefficient's size taken as at least 86 μV/K and at most 500.", "The undoped values hang on the gap, and the coefficient above all on the assumption that electrons and holes have the same relaxation time. At 900 K they hold only for a perfect crystal, since a real one's defects can outnumber so few carriers. At 300 and 600 K so few carriers cross the gap that they aren't given."]}, "run_times": {"this_property": ["r²SCAN+SOC single point with band energies, 7 runs (22 atoms, 20 k-points): from 36 s (bands at 6 k-points) to 2.5 min (bands at 52 k-points) on 16 vCPUs, summing to 8.7 min.", "Gaussian-process model of a hybrid's correction to the bands, 3 runs: 2 to 3 s each on 4 vCPUs (AMD EPYC), summing to 7 s.", "HSE06+SOC single point with band energies, 5 runs (22 atoms, 10 k-points, bands at 6 k-points, light settings): 4.2 to 6.1 min each on 32 vCPUs (Intel Xeon), summing to 26 min.", "r²SCAN+SOC single point with band energies, 6 runs (22 atoms, 20 k-points): from 3.4 min (bands at 67 k-points) to 7.8 min (bands at 68 k-points) on 16 vCPUs (Intel Xeon), summing to 30 min.", "BoltzTraP2, band interpolation and Boltzmann transport, 3 runs (22 atoms, 24 bands): from 23 s to 29 s (both of those: 590 irreducible k-points) on 4 vCPUs (AMD EPYC), summing to 79 s.", "Together these used 24 vCPU-hours."]}}